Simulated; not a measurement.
{"formula": "CaS", "space_group": "Fm-3m", "property": "point defect", "of": {"defect": "S vacancy"}, "method": {"name": "r²SCAN supercell at one k-point, searched from several starting structures in PBEsol, corrected for its size, and set against HSE06's band edges", "program": "VASP 6.6.1, with our DFT code for the band edges and the permittivity, and pydefect 0.10.1 for the correction", "known_error": "Seven anion vacancies' levels were 0.6 eV from measured ones on average; formation energies were 0.5 eV off for Schottky and Frenkel pairs, nearly all in halides, and a like calculation of neutral oxygen vacancies was 0.8 eV off."}, "notes": ["Charges from +2 to 0 were calculated, in a supercell of 54 atoms whose images lie 12.1 Å apart. There, at one mean-value k-point, away from Γ, VASP relaxed seven defect structures with PBEsol, and then, with r²SCAN, the best at each charge that the defect held. A relaxation stops, often at its first step in the second functional, once it is predicted to gain under 4 meV more in the first or 8 meV in the second, and that gain is counted. One that runs out of steps may have up to 50 meV left. The size correction (after Kumagai and Oba) uses a static permittivity of 10.8.", "The remaining notes are on the crystal's structure and ground state.", "The gap in r²SCAN is typically 20 to 30% too narrow, by our tests."], "caution": "Some of these results are doubtful; see the notes after them.", "values": {"host_band_gap_eV": 3.42, "stable_charges": [2, 1, 0], "further_charges_may_be_stable": true, "transition_levels": [{"charges": "+2/+1", "above_valence_band_eV": 1.57, "below_conduction_band_eV": 1.84}, {"charges": "+1/0", "above_valence_band_eV": 2.79, "below_conduction_band_eV": 0.62}], "formation_energy_with_fermi_level_at_valence_band_top_eV": {"+2": -3.91, "+1": -2.33, "0": 0.46}, "formation_energy_with_fermi_level_in_mid_gap_eV": -0.63, "growth_for_these_energies": {"favours_the_defect": "most", "chemical_potentials_from_elements_at_0_K_eV": {"S": -4.92}, "in_equilibrium_with": ["elemental Ca"]}, "opposite_growth": {"chemical_potentials_from_elements_at_0_K_eV": {"S": 0.0}, "in_equilibrium_with": ["elemental S"], "adds_to_formation_energy_eV": 4.92}, "unpaired_electrons": {"+2": 0, "+1": 1, "0": 0}, "capture_of_a_carrier": {"charge_before": 2, "captures": "electron", "zero_phonon_line_eV": 1.84, "relaxation_energy_eV": 0.53, "mean_phonon_energy_meV": 31, "huang_rhys_factor": 17.1, "classical_barrier_to_nonradiative_capture_eV": 0.82, "emission_peak_if_radiative_eV": 1.32, "emission_width_at_300_K_eV": 0.41}}, "structure": {"cell": {"a": 5.696}, "sites": [["Ca", "4a", 0, 0, 0], ["S", "4b", 0.5, 0.5, 0.5]], "relaxed_in": "r²SCAN", "starting_structure": "a measured one from the Crystallography Open Database"}, "ground_state": {"method": "r²SCAN", "program": "our DFT code", "energy_above_hull_meV_per_atom": 0, "magnetic_order": "none"}, "notes_on_the_results": {"notes": ["Aligned by the mean electrostatic potential, HSE06's valence-band top lies 0.39 eV below r²SCAN's, and its conduction-band bottom 0.22 eV above r²SCAN's, whose gap is 2.81 eV with the supercell's settings. Unless it is said below, a deep level stays put while those edges move, so its depth changes by that edge's shift.", "At a charge of +2, its 6 nearest Ca (at first 2.85 Å away) move about 0.2 Å outwards. At a charge of +1, with one unpaired electron and 62% of the atoms' spin on six Ca, its 6 nearest Ca (at first 2.85 Å away) move about 0.1 Å outwards. At a charge of 0, its 6 nearest Ca (at first 2.85 Å away) move about 0.05 Å inwards.", "At a charge of +2 the defect can capture an electron from the conduction-band bottom, which frees 1.84 eV. The atoms then move, by 2.2 amu^½ Å in mass-weighted distance, and give 0.53 eV to phonons, so the emission peaks at 1.32 eV. Of that relaxation, 0.24 eV is the correction for the cell's size, mostly for the ions' polarisation beyond it. The motion and its forces are only those within the cell. By the forces that set off that motion, the phonons' mean energy is 31 meV, and so the Huang–Rhys factor is 17. That makes the band 0.30 eV wide at half its height in the cold, and 0.41 eV at 300 K. The two states' parabolas cross 0.82 eV up, which is the classical barrier to capture without light. Any error in HSE06's gap passes into these energies. Stiff modes rule the phonons' mean energy, so the Huang–Rhys factor is a lower bound. In our tests in GaN, this method's emission peaks were 0.15 to 0.9 eV too low.", "No run was made at a negative charge, since the search stops where PBEsol shows no level of the defect's own for more electrons, so such a state isn't ruled out.", "With the Fermi level less than 2.33 eV above the valence-band top its energy is below zero, so it would form until it had pushed the Fermi level back.", "HSE06 often makes so wide a gap too narrow, by a few tenths of an eV or, in the widest, by over 2 eV, so levels may lie further from one edge or both than is given, and one just inside the true gap may be missed. The edges' error also passes into the formation energies of charged states, and of those with a shallow or localised carrier."]}, "run_times": {"this_property": ["Our DFT code, r²SCAN single point (2 atoms, 6×6×6 k-mesh): 4 s on 4 vCPUs (AMD EPYC).", "Our DFT code, HSE06 single point (2 atoms, 6×6×6 k-mesh): 4 s on 16 vCPUs (AMD EPYC).", "Our DFT code, r²SCAN single point with band energies (2 atoms, 7×7×7 k-mesh, bands at 4 k-points): 4 s on 4 vCPUs (AMD EPYC).", "Our DFT code, r²SCAN DFPT Γ-point phonons, permittivity and Born charges with their ground state (2 atoms, 6×6×6 k-mesh, further k-points of its own for the field's response): 8 s on 4 vCPUs (AMD EPYC).", "pydefect, finite-size charge corrections, 8 runs: 2 to 3 s each on 4 vCPUs (Intel Xeon), summing to 21 s.", "Its runs, timed or not, include those on the perfect crystal, and any on an element, but not those behind its hull of competing phases."]}}